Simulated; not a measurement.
{"formula": "Cu3Pd13S7", "space_group": "R3m", "property": "plasma frequency and Fermi velocity", "method": {"name": "r²SCAN", "program": "The DFT code and BoltzTraP2 26.3.1", "known_error": "In our tests on 28 metals, its plasma frequencies missed the measured ones by 13% in the median and were mostly too high, most of all in the magnets Fe and FeSn, at 1.7 and 2.6 times the measured."}, "notes": ["BoltzTraP2 interpolated the bands from 189 irreducible k-points. The sums over the Fermi surface are at 300 K, without spin–orbit coupling. The plasma frequency is Drude's, unscreened. All electrons are taken to have one mean free path λ, which isn't calculated. Correlations that make electrons heavier are left out."], "structure": {"cell": {"a": 12.665, "c": 7.645}, "sites": [["Cu", "9b", 0.078, 0.922, 0], ["Pd", "3a", 0, 0, 0.2976], ["Pd", "9b", 0.0821, 0.9179, 0.5784], ["Pd", "9b", 0.1937, 0.8063, 0.1231], ["Pd", "18c", 0.0279, 0.3919, 0.4677], ["S", "3a", 0, 0, 0.7758], ["S", "9b", 0.1664, 0.8336, 0.4094], ["S", "9b", 0.2313, 0.7687, 0.838]], "relaxed_in": "r²SCAN", "starting_structure": "a calculated one from the Materials Project"}, "values": {"plasma_frequency_eV": 2.15, "rms_fermi_velocity_1e5_m_per_s": 3.61, "resistivity_times_mean_free_path_1e-16_ohm_m2": 38.9, "lowest_plasma_frequency_eV": 2.11, "highest_plasma_frequency_eV": 2.23, "resistivity_times_mean_free_path_along_best_axis_1e-16_ohm_m2": 36.0, "resistivity_times_mean_free_path_along_worst_axis_1e-16_ohm_m2": 40.5}, "ground_state": {"method": "r²SCAN", "program": "dft", "energy_above_hull_meV_per_atom": 1, "magnetic_order": "none"}, "notes_on_the_results": {"notes": ["The plasma frequency is 2.11 eV in the ab plane and 2.23 along c, with a root mean square of 2.15. On their own k-mesh, these sums have 0.21 states per eV and atom at the Fermi level.", "The resistivity times λ is 40.5 × 10⁻¹⁶ Ω m² in the ab plane and 36.0 along c, with a harmonic mean of 38.9."]}, "run_times": {"this_property": ["r²SCAN single point with band energies, 5 runs (23 atoms, 5×5×5 k-mesh): from 12 s (bands at 32 k-points) to 2.6 min (bands at 320 k-points) on 16 vCPUs, summing to 8.4 min.", "BoltzTraP2, band interpolation and Boltzmann transport, 3 runs (23 atoms, 6 bands): from 4 s (189 irreducible k-points) to 6 s (85 irreducible k-points) on 4 vCPUs, summing to 15 s.", "Together these used 2.3 vCPU-hours."]}}